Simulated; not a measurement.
{"formula": "Rb3Tl2Br5", "space_group": "C2/m", "property": "band gap", "method": {"name": "HSE06, without phonons or spin–orbit coupling, but for the values that name the coupling", "program": "dft", "known_error": "In our tests on ten halides of Tl or Pb, HSE06 without spin–orbit coupling missed the measured gap by 0.3 eV on average, either way."}, "notes": ["The change that spin–orbit coupling makes to the gap is from HSE06 made self-consistent with it.", "In our tests on five halides of Tl or Pb, HSE06's gap with the coupling was 0.4 to 1.0 eV narrower than the measured one.", "Coordinates of k are in the reciprocal axes of the conventional cell."], "values": {"band_gap_eV": 4.17, "gap_type": "indirect", "valence_top_at": "zone-boundary point k = (0.5, 0.5, 0)", "conduction_bottom_at": "zone-boundary point k = (1, 0, 0)", "least_direct_gap_eV": 4.21, "least_direct_gap_at": "zone-boundary point k = (1, 0, 0)", "band_gap_with_spin_orbit_eV": 3.87, "least_direct_gap_with_spin_orbit_eV": 3.91}, "structure": {"cell": {"a": 15.809, "b": 4.779, "c": 11.651, "beta": 119.36}, "sites": [["Rb", "2a", 0, 0, 0], ["Rb", "4i", 0.2015, 0, 0.7955], ["Tl", "4i", 0.4014, 0, 0.5978], ["Br", "2c", 0, 0, 0.5], ["Br", "4i", 0.1973, 0, 0.3074], ["Br", "4i", 0.4009, 0, 0.1044]], "relaxed_in": "r²SCAN+rVV10", "starting_structure": "a calculated one from the Alexandria database"}, "ground_state": {"method": "r²SCAN+rVV10", "program": "dft", "energy_above_hull_meV_per_atom": 18, "band_gap_eV": 3.68, "band_gap_with_spin_orbit_eV": 3.37, "magnetic_order": "none"}, "run_times": {"this_property": ["HSE06 single point with band energies, 2 runs (10 atoms): 15 s (16 k-points, bands at 1 k-point) and 16 s (24 k-points, bands at 4 k-points) on 16 vCPUs (Intel Xeon).", "HSE06+SOC single point with band energies (10 atoms, 16 k-points, bands at 1 k-point): 42 s on 16 vCPUs (AMD EPYC).", "Together these used 19 vCPU-minutes."]}}